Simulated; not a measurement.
{"formula": "Cs2PaUS6", "space_group": "Fm-3m", "property": "band gap", "method": {"name": "HSE06, without phonons or spin–orbit coupling", "program": "dft", "known_error": "We have no test on such magnets, and in our tests on four magnetic dioxides of actinides HSE06 missed the measured gap by 0.3 eV on average."}, "notes": ["Whether the gap is direct is judged in the zone of the magnetic cell, which is twice as large as the crystal's primitive cell and folds its bands.", "Spin–orbit coupling, which is left out, splits a partly filled f shell, and may change this gap markedly.", "The remaining notes are on the crystal's structure and ground state.", "Few compounds of Pa have been made, so a missing competing phase is likelier than usual.", "A partly filled 5f shell has several states in r²SCAN, and a calculation can end in one that is up to 0.1 eV per atom above the lowest, with another gap and another ranking of the magnetic orders.", "The ground state's moments on uranium are the spins alone, without the orbital moments that spin–orbit coupling brings. The real moments on uranium, and their order, may be quite different, or they may vanish.", "r²SCAN puts the filled 5f levels of uranium too high and the empty ones too low, so the real gap may be much wider than r²SCAN's.", "r²SCAN+rVV10 can choose the wrong magnetic order, or give one to a crystal that really has none."], "structure": {"cell": {"a": 10.488}, "sites": [["Cs", "8c", 0.25, 0.25, 0.25], ["Pa", "4a", 0, 0, 0], ["U", "4b", 0.5, 0.5, 0.5], ["S", "24e", 0.2509, 0, 0]], "relaxed_in": "r²SCAN+rVV10", "starting_structure": "a calculated one from the Alexandria database"}, "values": {"band_gap_eV": 1.6, "gap_type": "direct", "least_direct_gap_eV": 1.6, "band_gap_with_spin_orbit_eV": null}, "ground_state": {"method": "r²SCAN+rVV10", "program": "dft", "energy_above_hull_meV_per_atom": 0, "band_gap_eV": 1.0, "band_gap_with_spin_orbit_eV": 0.83, "magnetic_order": "antiferromagnetic"}, "notes_on_the_results": {"notes": ["HSE06 with spin–orbit coupling isn't set up here for magnets. The change that the coupling makes in r²SCAN+rVV10 would leave a gap of 1.44 eV, but what it does to this partly filled shell there needn't hold in HSE06."]}, "run_times": {"this_property": ["HSE06 single point with band energies (20 atoms, 16 k-points, bands at 3 k-points, spin-polarised): 3.7 min on 16 vCPUs (AMD EPYC).", "HSE06 single point with band energies (20 atoms, 16 k-points, bands at 3 k-points, spin-polarised): 3.8 min on 32 vCPUs (Intel Xeon).", "PBEsol+U single point, 3 runs (20 atoms, 4 k-points, spin-polarised): 22 to 87 s each on 4 vCPUs, summing to 2.3 min.", "PBEsol+U search for the lowest filling of the orbitals (20 atoms, 4 k-points, spin-polarised, light settings): 2.7 min on 4 vCPUs (Intel Xeon).", "Together these used 3.3 vCPU-hours."]}}